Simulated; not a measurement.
{"formula": "Fr2TaTe3O12", "space_group": "R-3m", "property": "relaxed structure and formation energy", "method": {"name": "r²SCAN", "program": "our DFT code", "known_error": "On oxides and halides in our tests, it missed measured formation enthalpies by 0.07 eV per atom and volumes by 1% on average."}, "notes": ["A learned potential took the relaxation's first steps, and DFT finished it. No distortion of lower symmetry was looked for, except any that an order of spins or orbitals brings, so the crystal may be unstable against one.", "The values with spin–orbit coupling rest on a further run, with no atom moved. All the others leave it out. In our tests on six compounds, our DFT code and VASP differed by 0.01 eV per atom on average in the coupling's effect on the formation energy.", "The hull is built from a list of measured and predicted phases of these elements, in the same method. Most of those were relaxed by a learned potential and then loosely by DFT, which in a few left the potential's cell as it was.", "The states at the Fermi level are averaged over about 0.1 eV.", "A label such as O1 counts that element's sites, in the structure's order.", "Our list of phases has no other structure of this formula, so none was compared.", "Nearly all the compounds of Fr from which the hull is built are copies of like elements' compounds, so a missing competing phase is likelier than usual.", "Francium has no stable isotope, so this crystal is radioactive."], "caution": "Some of these results are doubtful; see the notes after them.", "structure": {"cell": {"a": 7.344, "c": 18.023}, "sites": [["Fr", "6c", 0, 0, 0.3733], ["Ta", "3a", 0, 0, 0], ["Te", "9d", 0.5, 0, 0.5], ["O", "18h", 0.1278, 0.8722, 0.9372], ["O", "18h", 0.1286, 0.8714, 0.1891]], "relaxed_in": "r²SCAN", "before_relaxation": {"source": "a guess, made by putting other elements into another crystal's structure, with its cell estimated from like compounds, by learned potentials and a fit to DFT's volumes", "space_group": "R-3m", "cell": {"a": 7.378, "c": 18.1}, "sites": [["Fr", "6c", 0, 0, 0.3713], ["Ta", "3a", 0, 0, 0], ["Te", "9d", 0.5, 0, 0.5], ["O", "18h", 0.1278, 0.8722, 0.937], ["O", "18h", 0.1301, 0.8699, 0.1904]]}}, "values": {"formation_energy_eV_per_atom": -1.692, "energy_above_hull_meV_per_atom": 0, "band_gap_eV": 0.0, "states_at_fermi_level_per_eV_per_atom": 0.15, "unenhanced_sommerfeld_coefficient_mJ_per_K2_per_mol_of_atoms": 0.36, "density_g_per_cm3": 7.11, "volume_Å3_per_atom": 15.59, "magnetic_order": "none", "formation_energy_with_spin_orbit_eV_per_atom": -1.679, "band_gap_with_spin_orbit_eV": 0.0, "states_at_fermi_level_with_spin_orbit_per_eV_per_atom": 0.16, "dimensions_of_bonding": 3, "is_polar": false, "nearest_neighbours_Å": {"Te–O": 1.94, "Ta–O": 1.98, "Fr–O": 3.2}, "neighbours": {"Fr": "18 O (6 at 3.20 to 3.21 and 12 at 3.70 to 3.74 Å)", "Ta": "6 O at 1.98 Å [TaO₆ octahedron]", "Te": "6 O (2 at 1.94 and 4 at 1.97 Å) [TeO₆ octahedron]", "O1": "1 Te at 1.94 Å, 1 Ta at 1.98 Å (Te–O–Ta 140°) and 3 Fr (1 at 3.20 and 2 at 3.73 Å)", "O2": "2 Te at 1.97 Å (138° apart) and 3 Fr (1 at 3.21, 1 at 3.70 and 1 at 3.74 Å)"}, "lowest_mixture_of_other_formulas": [{"formula": "FrTe2O6", "space_group": "R-3m", "share_of_atoms": 0.75, "formation_energy_eV_per_atom": -1.271, "structure_is_by_analogy": true}, {"formula": "Fr3Ta5O14", "space_group": "Pbam", "share_of_atoms": 0.204, "formation_energy_eV_per_atom": -2.963, "structure_is_by_analogy": true}, {"formula": "Ta2O5", "space_group": "C2/c", "share_of_atoms": 0.032, "formation_energy_eV_per_atom": -3.09, "structure_is_by_analogy": true}, {"formula": "O2", "space_group": "C2/m", "share_of_atoms": 0.014, "formation_energy_eV_per_atom": -0.028, "structure_is_from": "the Materials Project"}], "energy_above_that_mixture_meV_per_atom": -35}, "notes_on_the_results": {"notes": ["Through its 6 O, Ta shares corners with 6 Te. Through its 6 O, Te shares corners with 2 Ta and 4 Te (Te–O–Te 138°). That count leaves out Fr.", "The formation energy is relative to bcc Fr (a calculated form, as the solid has never been made), bcc Ta, trigonal Te and O₂ molecules.", "The relaxed crystal is itself among the listed phases, one built by analogy with a form of Cs₂TaTe₃O₁₂.", "No lower state came from starting with parallel spins.", "Its Fermi level lies about 1.1 eV above a gap of about 1.6 eV, with 1 electron between them for every 18 atoms.", "By the formula's charges, its Te has a partly filled s shell, so in the real crystal those ions may split into two valences and open a gap. In our tests BaBiO₃, SrBiO₃ and BiO₂ were metals with one Bi site, but had gaps in lower forms with two."]}, "run_times": {"relaxation_and_ground_state": ["The learned potential PET-MAD, first guess at the structure, which DFT may not use (18 atoms): 9 s on 4 vCPUs (Intel Xeon).", "Our DFT code, r²SCAN single point, 4 runs (18 atoms): from 19 s (98 k-points, light settings) to 73 s (98 k-points, spin-polarised, light settings) on 4 vCPUs (Intel Xeon), summing to 2.7 min.", "Our DFT code, r²SCAN single point (18 atoms, 7×7×7 k-mesh): 15 s on 16 vCPUs (Intel Xeon).", "Our DFT code, r²SCAN relaxation (18 atoms, 5×5×5 k-mesh, 6 steps): 43 s on 16 vCPUs (Intel Xeon).", "Our DFT code, r²SCAN single point with band energies (18 atoms, 196 k-points, bands at 101 k-points): 22 s on 16 vCPUs (Intel Xeon).", "Our DFT code, r²SCAN single point with density of states (18 atoms, 4×4×4 k-mesh, 8×8×8 k-mesh for the density of states): 12 s on 16 vCPUs (AMD EPYC).", "Our DFT code, r²SCAN+SOC single point with density of states (18 atoms, 4×4×4 k-mesh, 8×8×8 k-mesh for the density of states): 3.7 min on 16 vCPUs (Intel Xeon).", "Together these used 95 vCPU-minutes."]}}